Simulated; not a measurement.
{"formula": "Ce2N2Se", "space_group": "P-3m1", "property": "refractive index and optical absorption", "method": {"name": "r²SCAN by independent particles, moved to HSE06's gap, without excitons, local fields, phonons or spin–orbit coupling", "program": "dft", "known_error": "In our tests on 54 crystals with direct gaps over 1.2 eV, it missed the refractive index measured below the gap by 3% on average, while Abbe numbers were about a quarter too high, and absorption near the edge was often only half the measured."}, "notes": ["r²SCAN misplaces the f levels of Ce, so the transitions from or to them are unreliable.", "The onsets share the error of HSE06's gap. In our three tests on gaps that end in an empty f level, HSE06 without spin–orbit coupling lay 0 to 1.1 eV above the measured optical gap.", "The remaining notes are on the crystal's structure and ground state.", "The gap in r²SCAN is typically 20 to 30% too narrow, by our tests."], "caution": "Some of these results are doubtful; see the notes after them.", "values": {"refractive_index_at_long_wavelengths": 3.17, "electronic_permittivity": 10.0, "refractive_index_at_589_nm": 4.32, "refractive_index_at_589_nm_by_polarisation": {"across c": 4.29, "along c": 4.37}, "birefringence_at_long_wavelengths": 0.091, "birefringence_at_589_nm": 0.073, "abbe_number": null, "onset_of_direct_absorption_at_1_per_μm_eV": 2.13, "onset_above_band_gap_eV": 0.23, "onset_of_direct_absorption_at_10_per_μm_eV": 2.19, "direct_absorption_at_589_nm_per_μm": 0.33, "efficiency_of_an_ideal_solar_cell_0.5_μm_thick_by_direct_absorption_percent": 18.6}, "structure": {"cell": {"a": 3.929, "c": 6.984}, "sites": [["Ce", "2d", "1/3", "2/3", 0.2972], ["N", "2d", "1/3", "2/3", 0.6239], ["Se", "1a", 0, 0, 0]], "relaxed_in": "r²SCAN", "starting_structure": "a calculated one from the Materials Project"}, "ground_state": {"method": "r²SCAN", "program": "dft", "energy_above_hull_meV_per_atom": 0, "magnetic_order": "none"}, "notes_on_the_results": {"notes": ["Every transition is moved up by 0.76 eV, which makes the least direct gap 1.90 eV, as in HSE06. That is also its band gap.", "The transition across r²SCAN's least direct gap, at Γ, is weak: its Kane energy 2|p|²/m is 0.03 eV, as a mean over polarisations (0.00 across c and 0.10 along c). No transition at that point up to 3.0 eV higher has a mean Kane energy of 1 eV.", "Up to 9 eV, the mean ε₂, smoothed, has peaks of 16 at 2.6 eV and 9.5 at 8.0 eV.", "Light of 589 nm lies above the direct gap, so the index there is the real part of a complex one, which we haven't tested and which can change fast with the wavelength. The mean index rises by 0.4010 from 656 to 486 nm, for an Abbe number of 8.3, which doesn't count, since the crystal absorbs at or near those wavelengths.", "Sunlight (AM1.5G) offers 16.9 mA/cm² above the band gap of 1.90 eV, of which a film 500 nm thick on a mirror, with no reflection at its front, absorbs 12.7. With only the radiative loss of a perfect absorber with that gap, a film's efficiency would be 18.6%."]}, "run_times": {"this_property": ["HSE06 single point with band energies (5 atoms, 196 k-points, bands at 5 k-points): 47 s on 16 vCPUs (AMD EPYC).", "r²SCAN single point with independent-particle optics, 2 runs (5 atoms, 196 k-points): 8 s (1 k-point for the optics, 32 empty bands) and 3.9 min (44 empty bands) on 4 vCPUs (AMD EPYC).", "Together these used 29 vCPU-minutes."]}}